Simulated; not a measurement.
{"formula": "Tl2SnTe3", "space_group": "Pnma", "property": "orbital make-up of the electronic states", "method": {"name": "r²SCAN+rVV10, with Löwdin's projections of the states", "program": "our DFT code", "known_error": "In our tests on 61 crystals, our DFT code and VASP agreed within 0.05 eV on a centre and 1 point on a share nine times in ten, but another choice of orbitals often changes a share by 10 to 60% of itself, and typically moves a centre by 0.1 eV, or by 0.3 for an early metal's d and 0.7 for a metal's p."}, "notes": ["Our DFT code projects the states on free atoms' orbitals, made orthogonal by Löwdin's method, and our own script averages over energy, so counts and shares are approximate.", "A shell's centre is the mean energy of the middle 80% of its filled states, over all its element's atoms, and its marks are the means around their 10% and 90% points. Its count includes its share of the bonds, so a formally empty shell has one too.", "Energies are from the valence-band top, and states are counted down to −17 eV. A shell may have gaps between its marks, so its centre is a mean and needn't be a level. Weight in a distant band can pull a mark far out, and the centre too.", "The shares of the highest filled and the lowest empty state are means over any states that are degenerate with them. Those within 0.3 eV can differ, since a flatter band nearby can outweigh that state.", "The rest of the states lies in shells that aren't named, such as most elements' outer s, or in no orbital, as between the atoms.", "These states are calculated without spin–orbit coupling, which would split Sn 5p, Te 5p and Tl 6p.", "The remaining notes are on the crystal's structure and ground state.", "Without spin–orbit coupling, a narrow gap in r²SCAN+rVV10 of a compound of Sb, Te, Hg or Tl can be too wide as well as too narrow.", "With spin–orbit coupling a gap in r²SCAN+rVV10 is usually too narrow, so it needn't be nearer the real one than the gap without."], "caution": "The crystal's structure or ground state is in some doubt; see the notes after the results.", "values": {"filled_shells": {"Tl 6s": {"electrons_per_atom": 1.9, "centre_eV": -4.87, "lower_mark_eV": -6.5, "upper_mark_eV": -1.1}, "Tl 6p": {"electrons_per_atom": 1.1, "centre_eV": null, "lower_mark_eV": null, "upper_mark_eV": -1.0}, "Sn 5s": {"electrons_per_atom": 1.4, "centre_eV": -7.86, "lower_mark_eV": -12.1, "upper_mark_eV": -5.0}, "Sn 5p": {"electrons_per_atom": 2.2, "centre_eV": null, "lower_mark_eV": null, "upper_mark_eV": -1.7}, "Te 5s": {"electrons_per_atom": 1.8, "centre_eV": -10.77, "lower_mark_eV": -12.0, "upper_mark_eV": -6.6}, "Te 5p": {"electrons_per_atom": 4.3, "centre_eV": -2.17, "lower_mark_eV": -5.4, "upper_mark_eV": -0.7}}, "shares_within_0.3_eV_of_the_valence_band_top_percent": {"Te 5p": 71, "Tl 6s": 19, "Tl 6p": 6, "Sn 5p": 2, "Te 5s": 1, "Sn 5s": 1, "the rest": 2}, "shares_within_0.3_eV_of_the_conduction_band_bottom_percent": {"Te 5p": 49, "Tl 6p": 21, "Sn 5s": 21, "Te 5s": 4, "Tl 6s": 2, "Sn 5p": 1, "the rest": 2}, "shares_of_the_highest_filled_state_percent": {"Te 5p": 63, "Tl 6s": 21, "Tl 6p": 13, "Sn 5p": 1, "the rest": 1}, "shares_of_the_lowest_empty_state_percent": {"Te 5p": 43, "Tl 6p": 26, "Sn 5s": 21, "Te 5s": 5, "Tl 6s": 2, "Sn 5p": 1, "the rest": 2}}, "structure": {"cell": {"a": 8.497, "b": 22.323, "c": 8.564}, "sites": [["Tl", "8d", 0.221, 0.1694, 0.0065], ["Tl", "8d", 0.2409, 0.0135, 0.9819], ["Sn", "8d", 0.2191, 0.1641, 0.5026], ["Te", "4c", 0.046, 0.25, 0.6738], ["Te", "4c", 0.3908, 0.25, 0.3277], ["Te", "8d", 0.0356, 0.0916, 0.3149], ["Te", "8d", 0.0803, 0.5991, 0.1896]], "relaxed_in": "r²SCAN+rVV10", "starting_structure": "a calculated one from the Materials Project"}, "ground_state": {"method": "r²SCAN+rVV10", "program": "our DFT code", "energy_above_hull_meV_per_atom": 0, "magnetic_order": "none"}, "notes_on_the_results": {"notes": ["Part of Tl 6p lies far down, among the s bands, which pull its lower mark down to −11.2 eV, and can pull its centre too, which comes out at −3.93 eV, so neither is given as a value.", "Part of Sn 5p lies far down, among the s bands, which pull its lower mark down to −11.1 eV, and can pull its centre too, which comes out at −4.36 eV, so neither is given as a value.", "The remaining notes are on the crystal's structure and ground state.", "Learned potentials relaxed some other structures of this formula and put them higher, and DFT didn't calculate them, so one may still be lower.", "The ground state's band edges weren't searched for again with spin–orbit coupling, so its gap with that may be too wide."]}, "run_times": {"this_property": ["Our DFT code, r²SCAN+rVV10 single point with density of states (48 atoms, 48 k-points, 147-point k-mesh for the density of states): 6.2 min on 16 vCPUs (Intel Xeon)."]}}